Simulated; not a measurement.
{"material": "amorphous Si₅₄P₂₉Ba₁₇ oxide", "family": "silicate glasses and oxynitrides", "design": {"base": "Si", "second": "P", "second_percent": 29, "third": "Ba", "third_percent": 17, "fourth": null, "fourth_percent": 0, "nitrogen": 0}, "nominal_atomic_percent": {"Ba": 5.71, "O": 66.39, "P": 9.75, "Si": 18.15}, "method": "One cell of this glass, which learned potentials quenched from the melt and DFT then relaxed. One cell's values scatter about the glass's. Springs kept the hot anions from pairing. So fast a quench leaves more disorder than a real glass has, and the composition may really crystallise or unmix. VASP then calculated the cells in r²SCAN+rVV10 at one k-point, without spin. A cell counts as relaxed if no force is over 0.15 eV/Å. A learned potential proposes how the ions follow a strain or a field, and directions in which it slides are pinned. That can leave one cell's modulus a fifth too high. The moduli are Voigt's averages, an upper bound. Neighbours are counted within 1.32 times the cation's usual distance to its three nearest anions, and their means are over the cations. The mean bond length averages each kind of bond's median. The formation energy is from the elements' crystals and molecules, whose runs had their own cutoff and k-meshes, with no correction. The electrons' responses are plain r²SCAN's. The spectrum is of independent electrons on a finer mesh, with the empty bands raised by HSE06's shift. Tauc's line is fitted where α is 30,000 to 200,000 per cm, and no gap is given where it ends well below the cells' lowest transitions. The index is at 633 nm, from ε∞ in a finite field, with that spectrum's dispersion.", "check_against_measurements": {"summary": "Against measurements on dense films and bulk glasses of oxides and oxynitrides, this method's mean error, and its root-mean-square error in a change, were: density 1% low and 5% (45 cases); Young's modulus 18% low and 21% (29 cases); index 1% high and 3% (34 cases); dielectric constant κ 3% low and 37% (76 cases); Tauc gap 13% low and 23% (31 cases, and 1 with no value). Over amorphous materials of all sorts, they were 1% high and 2% for 50 bond lengths, and 1% high and 13% for 53 coordination numbers. No formation energy or thermal conductivity was compared.", "properties": {"density": {"bar": "met", "least_change_taken_as_resolved": "12%"}, "Young's modulus": {"bar": "missed, with an error in a change of 21% (23% among films), against a bar of 11% and 64% for predicting no change", "least_change_taken_as_resolved": "26%"}, "refractive index": {"bar": "missed, with an error in a change of 4.1% among films, against a bar of 3.5% and 19% for predicting no change", "least_change_taken_as_resolved": "7%"}, "dielectric constant κ": {"bar": "missed, with an error in a change of 37% (45% among films), against a bar of 15% and 90% for predicting no change", "least_change_taken_as_resolved": "45%"}, "Tauc gap": {"bar": "missed, with an error in a change of 23%, against a bar of 9% and 39% for predicting no change", "least_change_taken_as_resolved": "26%"}, "mean bond length": {"bar": "missed, with an error in a change of 2.7% among films, against a bar of 2% and 22% for predicting no change", "least_change_taken_as_resolved": "4%"}, "mean coordination number": {"bar": "missed, with an error in a change of 13% (15% among films), against a bar of 10% and 69% for predicting no change", "least_change_taken_as_resolved": "17%"}}}, "atoms_in_the_cell": {"Ba": 6, "O": 69, "P": 10, "Si": 19}, "density_g_per_cm3": 3.051, "youngs_modulus_gpa": 59.298, "mean_coordination": 4.543, "mean_bond_length_angstrom": 1.907, "formation_energy_ev_per_atom": -2.87, "bulk_modulus_gpa": 36.157, "shear_modulus_gpa": 24.17, "failures": [], "structure_from_the_learned_potential": {"cubic_cell_side_angstrom": 11.452, "positions_angstrom": {"Ba": [[9.824, 4.559, 8.929], [2.482, 4.464, 3.44], [5.799, 3.557, 10.861], [5.894, 4.934, 6.787], [0.149, 7.434, 3.697], [2.062, 10.913, 6.432]], "O": [[1.251, 6.21, 1.629], [2.28, 4.584, 8.58], [8.959, 6.353, 1.514], [5.102, 7.667, 4.208], [11.37, 4.489, 3.774], [8.807, 0.588, 10.415], [4.888, 1.144, 5.014], [3.561, 11.197, 2.382], [7.454, 7.783, 3.136], [1.93, 7.037, 7.777], [6.595, 11.439, 11.008], [7.559, 1.978, 0.726], [8.71, 10.83, 6.356], [9.371, 8.535, 9.933], [6.438, 2.737, 3.726], [7.423, 3.366, 8.493], [11.291, 1.425, 9.133], [10.015, 4.039, 1.472], [3.134, 10.023, 11.116], [4.284, 3.067, 8.394], [7.364, 0.647, 4.461], [2.669, 7.423, 11.117], [1.037, 5.478, 10.505], [6.804, 2.328, 6.174], [8.473, 8.192, 7.52], [1.497, 3.04, 10.305], [2.596, 6.928, 4.417], [3.386, 4.588, 10.941], [1.651, 1.025, 1.243], [10.953, 11.019, 1.99], [11.071, 10.392, 10.62], [8.332, 4.68, 10.952], [4.51, 6.408, 8.156], [3.449, 8.745, 8.907], [8.952, 3.205, 3.702], [8.456, 5.725, 7.093], [6.869, 9.614, 4.889], [9.478, 8.83, 1.802], [7.249, 4.961, 4.458], [5.141, 8.39, 10.863], [7.031, 7.229, 5.806], [3.968, 1.051, 0.11], [5.889, 6.07, 0.113], [1.78, 9.309, 2.417], [8.354, 11.112, 1.295], [4.715, 11.164, 9.356], [0.391, 8.772, 8.757], [0.067, 7.799, 11.201], [6.788, 0.783, 8.351], [2.262, 0.508, 9.584], [7.074, 9.768, 9.048], [7.095, 7.299, 9.69], [9.47, 7.413, 5.332], [11.126, 2.067, 2.648], [10.834, 1.276, 0.066], [9.848, 11.034, 8.53], [0.599, 8.557, 6.304], [7.251, 8.18, 0.549], [7.431, 4.288, 2.028], [10.957, 6.648, 7.745], [9.161, 10.439, 3.772], [1.928, 2.304, 7.769], [3.16, 3.95, 6.264], [1.656, 11.331, 4.014], [3.655, 2.547, 2.253], [3.773, 8.347, 6.402], [11.053, 0.373, 6.403], [9.073, 1.644, 7.309], [3.394, 9.617, 4.307]], "P": [[6.296, 7.378, 11.045], [3.042, 3.473, 7.662], [7.563, 3.874, 3.522], [8.514, 7.06, 6.402], [2.484, 10.36, 3.202], [9.789, 0.226, 7.147], [7.868, 0.646, 0.196], [0.535, 7.712, 7.55], [2.156, 4.468, 10.156], [6.247, 1.642, 4.866]], "Si": [[8.69, 4.821, 1.013], [6.321, 11.128, 9.407], [3.623, 8.049, 4.79], [3.536, 11.428, 10.449], [1.383, 1.8, 9.246], [8.046, 10.688, 4.882], [6.617, 8.067, 4.47], [10.956, 8.858, 10.125], [3.232, 1.19, 1.618], [10.448, 0.375, 10.141], [3.545, 8.591, 10.505], [10.464, 3.514, 2.951], [1.268, 6.776, 0.182], [8.264, 7.754, 1.766], [7.507, 2.043, 7.663], [8.046, 8.489, 9.037], [9.526, 10.394, 2.207], [0.076, 1.01, 1.494], [3.498, 7.537, 7.794]]}}, "structure_relaxed_by_dft": {"cubic_cell_side_angstrom": 11.468, "positions_angstrom": {"Ba": [[9.856, 4.552, 8.89], [2.48, 4.476, 3.402], [5.837, 3.575, 10.836], [5.904, 4.938, 6.779], [0.128, 7.414, 3.721], [2.051, 10.922, 6.426]], "O": [[1.221, 6.216, 1.629], [2.311, 4.589, 8.612], [8.959, 6.364, 1.495], [5.107, 7.698, 4.215], [11.381, 4.515, 3.804], [8.819, 0.635, 10.438], [4.905, 1.154, 4.987], [3.545, 11.182, 2.386], [7.466, 7.788, 3.138], [1.931, 7.056, 7.795], [6.621, 11.448, 11.013], [7.541, 1.973, 0.736], [8.745, 10.835, 6.367], [9.384, 8.557, 9.937], [6.485, 2.723, 3.718], [7.43, 3.384, 8.487], [11.301, 1.443, 9.151], [10.041, 4.056, 1.49], [3.142, 10.036, 11.138], [4.306, 3.067, 8.394], [7.386, 0.647, 4.497], [2.677, 7.431, 11.154], [1.061, 5.493, 10.519], [6.798, 2.338, 6.174], [8.461, 8.176, 7.537], [1.493, 3.056, 10.322], [2.599, 6.923, 4.426], [3.393, 4.573, 10.975], [1.66, 1.027, 1.246], [10.97, 11.045, 1.994], [11.078, 10.417, 10.633], [8.373, 4.665, 10.952], [4.52, 6.419, 8.161], [3.454, 8.751, 8.93], [8.972, 3.222, 3.71], [8.473, 5.723, 7.079], [6.894, 9.62, 4.907], [9.491, 8.845, 1.798], [7.24, 4.96, 4.443], [5.144, 8.385, 10.885], [7.042, 7.227, 5.805], [3.979, 1.047, 0.129], [5.917, 6.079, 0.126], [1.774, 9.291, 2.402], [8.381, 11.132, 1.279], [4.719, 11.189, 9.378], [0.393, 8.802, 8.759], [0.067, 7.812, 11.196], [6.793, 0.789, 8.353], [2.259, 0.519, 9.623], [7.077, 9.785, 9.046], [7.102, 7.318, 9.723], [9.473, 7.438, 5.352], [11.16, 2.086, 2.659], [10.856, 1.287, 0.074], [9.844, 11.072, 8.555], [0.609, 8.561, 6.312], [7.253, 8.202, 0.556], [7.459, 4.29, 2.022], [10.976, 6.679, 7.774], [9.165, 10.457, 3.766], [1.941, 2.32, 7.801], [3.154, 3.965, 6.29], [1.626, 11.308, 3.994], [3.665, 2.519, 2.307], [3.765, 8.363, 6.411], [11.077, 0.369, 6.447], [9.071, 1.64, 7.302], [3.357, 9.61, 4.307]], "P": [[6.304, 7.39, 11.074], [3.055, 3.481, 7.684], [7.583, 3.878, 3.513], [8.517, 7.065, 6.411], [2.464, 10.344, 3.191], [9.8, 0.231, 7.167], [7.874, 0.654, 0.195], [0.542, 7.733, 7.568], [2.168, 4.472, 10.183], [6.266, 1.646, 4.864]], "Si": [[8.717, 4.821, 1.002], [6.328, 11.148, 9.412], [3.621, 8.054, 4.8], [3.54, 11.447, 10.476], [1.38, 1.808, 9.271], [8.07, 10.7, 4.898], [6.631, 8.076, 4.474], [10.97, 8.884, 10.131], [3.241, 1.175, 1.636], [10.455, 0.391, 10.157], [3.548, 8.6, 10.532], [10.489, 3.53, 2.969], [1.263, 6.791, 0.182], [8.276, 7.769, 1.763], [7.508, 2.053, 7.662], [8.048, 8.504, 9.051], [9.543, 10.413, 2.201], [0.085, 1.021, 1.503], [3.504, 7.551, 7.809]]}}, "run_times": ["melt and quench on the learned potential PET-MAD-S 1.6 (with VASP's single points, to correct its pressure), 6 runs (99 to 104 atoms): 3,938 to 4,730 s each on 4 vCPUs (Intel Xeon).", "r²SCAN+rVV10 relaxation in VASP, 6 runs (99 to 104 atoms): 320 to 823 s each on 16 vCPUs (AMD EPYC, Intel Xeon).", "r²SCAN response to a field in VASP, 4 runs (99 to 104 atoms): 943 to 2,120 s each on 16 vCPUs (AMD EPYC, Intel Xeon).", "r²SCAN+rVV10 force constants in VASP, 4 runs (99 to 104 atoms): 513 to 1,246 s each on 16 vCPUs (AMD EPYC, Intel Xeon).", "r²SCAN+rVV10 elastic constants in VASP, 6 runs (99 to 104 atoms): 764 to 2,545 s each on 16 vCPUs (AMD EPYC, Intel Xeon).", "HSE06 levels in VASP, 4 runs (99 to 104 atoms): 172 to 227 s each on 16 vCPUs (AMD EPYC, Intel Xeon).", "r²SCAN optical spectrum in VASP, 4 runs (99 to 104 atoms): 457 to 708 s each on 16 vCPUs (AMD EPYC, Intel Xeon).", "r²SCAN response to a field in VASP (again, by damped steps, as the Born charges had missed their sum rule), 3 runs (99 to 104 atoms): 1,161 to 2,563 s each on 16 vCPUs (AMD EPYC, Intel Xeon)."]}